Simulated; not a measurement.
{"formula": "SrCu2Al", "space_group": "P6_3/mmc", "property": "orbital make-up of the electronic states", "method": {"name": "r²SCAN, with Löwdin's projections of the states", "program": "our DFT code", "known_error": "In our tests on 61 crystals, our DFT code and VASP agreed within 0.05 eV on a centre and 1 point on a share nine times in ten, but another choice of orbitals often changes a share by 10 to 60% of itself, and typically moves a centre by 0.1 eV, or by 0.3 for an early metal's d and 0.7 for a metal's p."}, "notes": ["Our DFT code projects the states on free atoms' orbitals, made orthogonal by Löwdin's method, and our own script averages over energy, so counts and shares are approximate.", "A shell's centre is the mean energy of the middle 80% of its filled states, over all its element's atoms, and its marks are the means around their 10% and 90% points. Its count includes its share of the bonds, so a formally empty shell has one too.", "Energies are from the Fermi level, and states are counted down to −12 eV, or −17 for Al 3p. A shell may have gaps between its marks, so its centre is a mean and needn't be a level. Weight in a distant band can pull a mark far out, and the centre too.", "Densities of states are of both spins, and are converged to about 5%, except beside narrow peaks and in dips. Those at the Fermi level are averaged over about 0.1 eV, so beside a steep edge they take in its tail.", "The rest of the states lies in shells that aren't named, such as most elements' outer s, or in no orbital, as between the atoms. Most metals' empty p shells aren't projected on, so their neighbours' counts and shares take in part of that weight.", "The empty d shell of Sr is projected on for the shares, and not for the counts.", "The d shell of Sr is wide enough to take in part of the neighbours' states, so its weight at the Fermi level can be too high."], "values": {"filled_shells": {"Cu 3d": {"electrons_per_atom": 9.8, "centre_eV": -3.27, "lower_mark_eV": -4.1, "upper_mark_eV": -2.5}, "Al 3p": {"electrons_per_atom": 3.1, "centre_eV": -2.4, "lower_mark_eV": -5.3, "upper_mark_eV": -0.3}}, "states_at_the_fermi_level_per_eV_per_atom": 0.42, "mean_states_per_eV_per_atom_in_ranges_from_the_fermi_level": {"−1.5 to 0 eV": 0.44, "−0.3 to 0 eV": 0.48, "0 to 0.3 eV": 0.36, "0 to 1.5 eV": 0.45}, "shares_at_the_fermi_level_percent": {"Al 3p": 39, "Sr 4d": 29, "Cu 3d": 12, "the rest": 20}, "states_at_the_fermi_level_per_eV_per_atom_of_its_element": {"Sr 4d": 0.48, "Cu 3d": 0.1, "Al 3p": 0.65}}, "structure": {"cell": {"a": 4.262, "c": 10.756}, "sites": [["Sr", "2c", "1/3", "2/3", 0.25], ["Cu", "4f", "1/3", "2/3", 0.5308], ["Al", "2a", 0, 0, 0]], "relaxed_in": "r²SCAN", "starting_structure": "a calculated one from the Alexandria database"}, "ground_state": {"method": "r²SCAN", "program": "our DFT code", "energy_above_hull_meV_per_atom": 0, "magnetic_order": "none"}, "notes_on_the_results": {"notes": ["Within 1.5 eV of the Fermi level the density of states, per eV and atom and averaged over about 0.1 eV, is highest (0.64) at +1.05 eV. Within 1.5 eV of the Fermi level it is lowest (0.34) at +0.20 eV."]}, "run_times": {"this_property": ["Our DFT code, r²SCAN single point with density of states, 2 runs (8 atoms, 400 k-points, 1,944-point k-mesh for the density of states): 28 s each on 4 vCPUs (AMD EPYC).", "Of these, the runs added for the analysis of the shells (methods run: r²SCAN) used 1.9 vCPU-minutes.", "Of these, the runs added for the analysis of the Fermi level (methods run: r²SCAN) used 1.9 vCPU-minutes.", "A calculation may also rest on runs that weren't added for it."]}}